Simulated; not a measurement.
{"material": "amorphous SiO₂/largely crystalline HfO₂ with an oxide layer of 75% Ge and 25% Po", "family": "dipole layers between amorphous silica and largely crystalline hafnia", "design": {"dopant": "Po", "codopant": "Ge", "share": 75}, "added_cations_1e14_per_cm2": {"Ge": 5.44, "Po": 1.81}, "method": "Learned potentials made this structure. NEP89 quenched the two films, and PET-MAD relaxed them, and then, with every mass set to 25 u, melted the middle of the stack at 5000 K, held it at 3200 K for 4.5 ps, cooled it to 1400 K in 9 ps and then to 100 K, and relaxed it. r²SCAN at 500 eV (PAW, Γ point, dipole correction) then relaxed it for up to 12 steps, towards 0.12 eV/Å. Atoms tagged 0 stayed where the potentials put them, and those tagged 2 moved as one body. The undoped stacks' and crystalline oxides' values were calculated beforehand in the DFT code, with the same PAW files. A threshold shift is the vacuum step of a blank, which is the same stack with a layer of HfO₂, less this stack's.", "check_against_measurements": "This method missed its check: for six elements, differences between mean shifts were 0.32 V off, where 0.25 was allowed and predicting no change gives 0.44. That supports a large change's direction, and not its size. The other quantities are unchecked. No measured shift was compared for Ge. No measured shift was compared for Po.", "limits": "There is no silicon channel, gate metal or fixed charge, and the layer was put at the interface by hand. The potentials have no explicit long-range electrostatics. PET-MAD's energies favour large dipoles more than r²SCAN's do, so it probably exaggerates differences between layers. The slab's free faces can set its gap. The melt's height is fixed by an assumed volume for each oxide, which the added thickness mostly repeats.", "note": "This is one small glass. Its step scatters from glass to glass by 0.6 to 1.2 V, depending on the layer, so only the mean of many is a prediction. A state's shares are as the DFT code divides it among the atoms, and another division would give other shares.", "zero_of_the_shifts": "The blank only adds HfO₂ to HfO₂, which should shift nothing, yet its vacuum step lies 0.26 ± 0.05 V from that of the stack with no layer, for an unknown cause. So the zero of these shifts is unsure by about that much, and those from the blank were mostly more negative than the measured ones.", "threshold_shift_of_all_cells_V": {"mean": -0.609, "standard_error": 0.074, "cells": 126, "mean_from_the_stack_with_no_layer": -0.348}, "r2SCAN": {"vacuum_step_hafnia_less_silica_eV": -0.374, "slab_gap_eV": 2.043, "highest_filled_state_shares": {"Si": 0.0, "O": 0.94, "Hf": 0.06, "Ge": 0.0, "Po": 0.0}, "lowest_empty_state_shares": {"Si": 0.02, "O": 0.46, "Hf": 0.01, "Ge": 0.01, "Po": 0.5}, "threshold_shift_V": -1.718, "largest_force_left_eV_per_angstrom": 1.431, "dopants": {"Ge": {"effective_coordination_number": 4.37, "oxygen_bond_angstrom": 1.788, "share_of_its_oxygens_on_Si": 0.24, "share_of_its_oxygens_on_Hf": 0.64}, "Po": {"effective_coordination_number": 3.78, "oxygen_bond_angstrom": 2.092, "share_of_its_oxygens_on_Si": 0.22, "share_of_its_oxygens_on_Hf": 0.67}}, "Si_O_Si_bridges": 41, "oxygens_on_one_Si": 14, "O_O_bonds": 0}, "structure_from_the_learned_potentials": {"cell_angstrom": [10.5, 10.5, 29.0], "elements": "Si O Si Si Si O O O O Si O O Si O O O O O Si O O Si O O Si Si O Si O Si O O O O Si O O Si O Si O O O Si Si O Si Si Si O Si O O O Si O O O O O O O O Si O O O O O Si O O O Hf Hf Hf Hf Hf Hf O Hf O Hf O O O O O Hf Hf O O O O Hf O O O Hf O O O O O Hf O O O O Hf Hf Hf Hf O O O O O O O O Hf O Hf O O O Hf O O O O Hf O O O O Hf O Hf O O Hf O O O O Ge Ge O O O Ge O O Ge O O O Ge Po Ge O O O O Po O", "tags": "111101100011101111100011001001100010010001111001001111000110010000110111121221211111212122211222211112121211212212112211112112211122112222221222111111111111111111111111", "positions_angstrom": [[9.278, 8.3, 11.725], [7.147, 10.164, 11.487], [5.898, 9.238, 11.164], [2.662, 7.896, 9.174], [8.864, 7.868, 6.243], [9.61, 9.883, 11.868], [0.838, 5.534, 10.519], [5.533, 2.681, 6.58], [7.373, 4.471, 5.94], [2.384, 2.802, 8.796], [2.852, 9.077, 17.336], [9.28, 3.923, 10.119], [5.318, 4.506, 11.54], [10.433, 10.126, 8.471], [3.214, 9.401, 9.009], [8.788, 1.023, 9.814], [9.003, 8.096, 10.137], [3.276, 1.629, 9.58], [7.761, 7.536, 9.286], [9.747, 3.645, 5.291], [7.304, 3.575, 8.384], [9.928, 2.061, 5.671], [8.4, 1.604, 12.526], [2.149, 6.11, 12.756], [4.35, 5.27, 8.7], [6.373, 3.944, 7.091], [2.208, 7.746, 10.7], [0.784, 9.171, 7.459], [3.167, 4.187, 8.581], [4.625, 8.502, 14.078], [0.484, 3.475, 12.175], [6.188, 0.344, 5.562], [8.029, 0.079, 7.407], [1.421, 7.861, 8.145], [0.293, 4.021, 10.663], [2.064, 2.247, 7.332], [4.922, 0.519, 7.914], [8.135, 1.869, 14.141], [10.311, 8.581, 6.322], [8.949, 4.845, 6.073], [3.718, 6.763, 8.78], [4.367, 6.946, 14.394], [7.974, 7.705, 12.526], [8.465, 4.584, 8.917], [4.066, 0.221, 9.223], [1.906, 10.106, 6.776], [2.13, 1.106, 6.199], [8.522, 0.494, 11.362], [5.07, 1.144, 6.414], [5.334, 5.141, 7.432], [2.26, 9.028, 15.821], [7.648, 0.68, 15.101], [4.892, 10.426, 10.576], [7.723, 5.926, 9.438], [7.746, 10.481, 5.801], [3.649, 1.097, 5.616], [9.071, 6.394, 5.568], [5.201, 5.047, 10.043], [5.825, 2.9, 11.521], [9.815, 1.931, 7.3], [0.899, 1.515, 5.201], [3.772, 4.144, 12.064], [9.45, 4.824, 7.63], [9.256, 0.728, 8.239], [8.181, 7.773, 7.728], [7.981, 8.925, 5.361], [5.102, 8.697, 12.478], [1.326, 5.346, 17.876], [8.751, 1.072, 5.084], [1.325, 6.702, 11.555], [6.371, 8.192, 9.956], [1.124, 2.994, 9.734], [9.221, 4.564, 17.004], [7.154, 9.131, 23.487], [2.055, 7.37, 18.288], [8.904, 6.547, 22.388], [5.401, 1.296, 22.385], [3.694, 4.929, 19.815], [5.401, 6.545, 22.389], [5.46, 3.84, 19.998], [7.24, 4.958, 19.851], [8.879, 6.194, 20.347], [5.405, 2.275, 18.558], [5.543, 6.351, 20.291], [1.9, 10.426, 23.856], [7.113, 3.494, 18.117], [0.156, 5.139, 21.909], [3.569, 3.226, 18.5], [0.153, 9.134, 23.488], [1.901, 6.546, 22.392], [0.149, 10.388, 21.904], [2.206, 1.118, 20.17], [8.907, 3.827, 19.961], [3.65, 10.383, 21.901], [0.153, 3.882, 23.49], [7.153, 2.408, 22.098], [1.9, 2.732, 23.913], [0.148, 7.321, 18.951], [6.25, 10.416, 16.527], [5.549, 4.532, 15.962], [8.544, 8.873, 20.096], [8.904, 7.983, 23.915], [1.938, 1.554, 17.475], [5.401, 10.424, 23.858], [7.109, 10.118, 19.784], [0.153, 7.664, 22.098], [2.708, 4.41, 15.637], [1.006, 10.061, 15.701], [8.9, 10.425, 23.862], [3.671, 10.163, 19.665], [8.903, 1.296, 22.387], [3.653, 9.132, 23.486], [8.809, 2.307, 18.598], [1.902, 7.986, 23.916], [7.238, 0.887, 18.156], [5.494, 1.858, 16.431], [7.154, 10.382, 21.902], [3.651, 7.658, 22.1], [5.265, 8.89, 19.989], [5.408, 1.081, 20.268], [0.301, 3.138, 18.704], [2.6, 6.049, 14.654], [0.152, 2.416, 22.095], [7.365, 5.159, 16.573], [8.666, 1.118, 20.223], [7.153, 7.658, 22.099], [8.899, 5.174, 23.859], [10.48, 9.023, 20.01], [4.638, 0.356, 18.041], [9.518, 2.739, 14.472], [5.402, 2.732, 23.912], [3.648, 5.131, 21.906], [0.132, 5.143, 19.75], [1.965, 3.847, 20.269], [7.15, 5.132, 21.904], [3.651, 2.409, 22.098], [5.4, 5.173, 23.862], [3.651, 3.88, 23.489], [8.904, 2.733, 23.915], [1.899, 1.298, 22.384], [4.268, 2.264, 14.138], [5.402, 7.983, 23.912], [7.152, 3.88, 23.487], [1.902, 5.175, 23.869], [2.15, 8.84, 19.791], [0.037, 10.124, 18.44], [8.818, 5.005, 12.634], [7.608, 6.124, 13.215], [10.024, 4.111, 13.506], [0.062, 7.473, 12.194], [3.164, 9.228, 14.464], [5.65, 9.234, 15.066], [5.5, 3.021, 15.161], [9.698, 1.618, 16.878], [1.79, 7.428, 15.911], [0.543, 0.551, 17.075], [0.392, 5.12, 14.645], [6.127, 5.512, 12.472], [7.006, 3.073, 14.25], [1.97, 2.485, 19.072], [0.74, 3.924, 16.469], [5.598, 7.491, 18.817], [2.041, 6.271, 20.232], [6.505, 8.818, 17.884], [4.025, 6.633, 18.366], [6.836, 6.222, 18.171], [4.037, 2.111, 12.161], [7.615, 6.219, 14.923]]}, "structure_after_r2SCAN": {"cell_angstrom": [10.5, 10.5, 29.0], "elements": "Si O Si Si Si O O O O Si O O Si O O O O O Si O O Si O O Si Si O Si O Si O O O O Si O O Si O Si O O O Si Si O Si Si Si O Si O O O Si O O O O O O O O Si O O O O O Si O O O Hf Hf Hf Hf Hf Hf O Hf O Hf O O O O O Hf Hf O O O O Hf O O O Hf O O O O O Hf O O O O Hf Hf Hf Hf O O O O O O O O Hf O Hf O O O Hf O O O O Hf O O O O Hf O Hf O O Hf O O O O Ge Ge O O O Ge O O Ge O O O Ge Po Ge O O O O Po O", "tags": "111101100011101111100011001001100010010001111001001111000110010000110111121221211111212122211222211112121211212212112211112112211122112222221222111111111111111111111111", "positions_angstrom": [[9.455, 8.3, 11.718], [7.241, 10.251, 11.488], [6.04, 9.302, 11.056], [2.685, 7.914, 9.149], [8.864, 7.868, 6.243], [9.727, 9.898, 11.78], [0.923, 5.522, 10.552], [5.533, 2.681, 6.58], [7.373, 4.471, 5.94], [2.384, 2.802, 8.796], [3.483, 8.737, 17.063], [9.292, 3.964, 10.148], [5.59, 4.462, 11.51], [10.433, 10.126, 8.471], [3.238, 9.415, 8.988], [8.833, 1.071, 9.785], [9.133, 8.007, 10.147], [3.248, 1.615, 9.579], [7.861, 7.522, 9.288], [9.747, 3.645, 5.291], [7.304, 3.575, 8.384], [9.928, 2.061, 5.671], [8.623, 1.704, 12.432], [2.411, 6.126, 12.663], [4.35, 5.27, 8.7], [6.373, 3.944, 7.091], [2.288, 7.786, 10.68], [0.784, 9.171, 7.459], [3.167, 4.187, 8.581], [5.077, 8.304, 13.905], [0.656, 3.321, 12.098], [6.188, 0.344, 5.562], [8.029, 0.079, 7.407], [1.421, 7.861, 8.145], [0.324, 4.022, 10.662], [2.064, 2.247, 7.332], [4.922, 0.519, 7.914], [8.235, 1.916, 14.015], [10.311, 8.581, 6.322], [8.949, 4.845, 6.073], [3.718, 6.763, 8.78], [4.965, 6.701, 14.114], [8.207, 7.672, 12.568], [8.476, 4.575, 8.921], [4.077, 0.238, 9.232], [1.906, 10.106, 6.776], [2.13, 1.106, 6.199], [8.646, 0.532, 11.328], [5.07, 1.144, 6.414], [5.334, 5.141, 7.432], [2.794, 8.586, 15.621], [8.045, 0.628, 14.928], [4.961, 10.454, 10.553], [7.724, 5.919, 9.411], [7.746, 10.481, 5.801], [3.649, 1.097, 5.616], [9.071, 6.394, 5.568], [5.125, 5.049, 10.1], [5.841, 2.822, 11.25], [9.815, 1.931, 7.3], [0.899, 1.515, 5.201], [4.304, 4.245, 12.53], [9.45, 4.824, 7.63], [9.256, 0.728, 8.239], [8.181, 7.773, 7.728], [7.981, 8.925, 5.361], [5.364, 8.582, 12.307], [2.251, 4.972, 17.722], [8.751, 1.072, 5.084], [1.476, 6.701, 11.548], [6.516, 8.297, 9.848], [1.075, 3.03, 9.637], [10.125, 4.375, 16.859], [8.056, 8.785, 23.306], [2.893, 7.023, 18.086], [9.806, 6.201, 22.208], [6.304, 0.95, 22.205], [4.559, 4.611, 19.642], [6.304, 6.199, 22.209], [6.342, 3.526, 19.784], [8.152, 4.621, 19.688], [9.811, 5.823, 20.138], [6.27, 1.978, 18.401], [6.443, 6.007, 20.106], [2.803, 10.08, 23.676], [8.043, 3.125, 17.946], [1.059, 4.793, 21.728], [4.416, 2.902, 18.34], [1.055, 8.788, 23.307], [2.804, 6.2, 22.212], [1.052, 10.042, 21.723], [3.099, 0.773, 19.975], [9.805, 3.416, 19.776], [4.553, 10.037, 21.721], [1.055, 3.536, 23.309], [8.056, 2.062, 21.917], [2.802, 2.386, 23.733], [1.006, 7.128, 18.668], [6.814, 10.164, 16.364], [6.236, 4.3, 16.175], [9.413, 8.526, 19.869], [9.806, 7.637, 23.734], [2.756, 1.262, 17.204], [6.304, 10.078, 23.678], [7.961, 9.759, 19.593], [1.056, 7.318, 21.917], [3.75, 3.875, 15.224], [1.5, 9.585, 15.596], [9.803, 10.079, 23.682], [4.562, 9.79, 19.599], [9.806, 0.95, 22.207], [4.555, 8.786, 23.306], [9.679, 1.869, 18.463], [2.805, 7.64, 23.736], [8.04, 0.551, 17.928], [5.986, 1.645, 16.335], [8.057, 10.036, 21.722], [4.554, 7.312, 21.92], [6.17, 8.53, 19.843], [6.311, 0.747, 20.089], [1.182, 2.764, 18.509], [3.311, 5.624, 14.353], [1.054, 2.07, 21.914], [8.107, 4.727, 16.451], [9.474, 0.755, 20.057], [8.056, 7.312, 21.918], [9.802, 4.828, 23.679], [11.34, 8.762, 19.795], [5.407, -0.003, 17.918], [9.501, 2.913, 14.492], [6.305, 2.386, 23.731], [4.551, 4.785, 21.726], [1.027, 4.742, 19.603], [2.82, 3.487, 20.098], [8.052, 4.786, 21.723], [4.554, 2.063, 21.918], [6.303, 4.827, 23.681], [4.553, 3.534, 23.309], [9.806, 2.387, 23.735], [2.802, 0.952, 22.204], [4.727, 1.702, 14.01], [6.305, 7.637, 23.732], [8.055, 3.534, 23.307], [2.805, 4.829, 23.688], [2.997, 8.526, 19.584], [0.732, 10.136, 18.38], [9.411, 5.125, 12.628], [8.015, 6.022, 13.168], [10.396, 4.028, 13.517], [0.277, 7.553, 12.215], [3.585, 8.906, 14.243], [6.086, 9.046, 14.893], [5.591, 2.957, 15.232], [10.596, 1.461, 16.548], [2.513, 6.947, 15.696], [1.341, 0.258, 16.879], [1.169, 4.666, 14.509], [6.738, 5.351, 12.167], [6.975, 2.94, 14.044], [2.875, 2.124, 18.876], [1.445, 3.56, 16.391], [6.472, 7.152, 18.624], [2.883, 5.941, 20.04], [7.249, 8.489, 17.628], [4.886, 6.33, 18.211], [7.757, 5.897, 18.014], [4.199, 2.14, 12.21], [8.129, 5.917, 14.858]]}, "run_times": ["melt and quench of 2 cells with the learned potential PET-MAD, 64 runs (168 atoms): 3,401 to 5,595 s each on 4 vCPUs (AMD EPYC, Intel Xeon).", "r²SCAN relaxation, 128 runs (168 atoms): 415 to 2,333 s each on 16 vCPUs (AMD EPYC, Intel Xeon).", "HSE06 single point, 4 runs (168 atoms): 967 to 1,011 s each on 16 vCPUs (AMD EPYC)."]}